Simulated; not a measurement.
{"material": "monolayer GaSe on Ru(10-11)", "family": "contacts to monolayer semiconductors", "design": {"channel": "GaSe", "contact": "Ru", "face": "(10-11)"}, "system": "monolayer GaSe on Ru(10-11)", "channel": "GaSe", "contact": "Ru", "contact_structure": "hcp", "contact_face": "(10-11)", "method": "One unstrained sheet on a slab of the contact, relaxed in r²SCAN+rVV10 by our DFT code, with 0.1 eV of Gaussian smearing, from a structure that the learned potential PET-MAD had chosen and relaxed. The free sheet's HSE06 band edges, with spin–orbit shifts from r²SCAN in VASP, are placed by the electrostatic potential at the sheet's innermost atoms. The values are the cells' weighted mean.", "check_against_measurements": {"summary": "Against published spectra of 18 monolayers on clean conductors (such as those of Bruix et al.), hole barriers were 0.20 eV off (root mean square, and 0.64 at worst), and the change from one channel to another 0.13 eV off, while three monolayer transistors' electron barriers (Xing et al. and Liu et al.) were 0.16 to 0.63 eV under the calculated ones. The change from one contact to another is much less sure: in those spectra it was 0.23 eV off, no better than predicting no change (0.20), and in devices, mostly of thicker flakes that were calculated as one sheet, it was 0.34 eV off against 0.42, a gain that rests on one laboratory's series, with only 5 of 14 large calculated changes measured at half their size or more. One more measured contact gave no result, as its relaxation didn't settle. A later comparison, with one spectrum each of MoSSe, WSSe, PtTe₂, phosphorene, arsenene and PbI₂ (such as that of Sakano et al.), was worse: their hole barriers were 0.38 eV off (0.73 for phosphorene), and a change of channel 0.41 eV, against 0.73 for predicting none. Beyond those, only the dichalcogenides of Mo and W, PtSe₂, InSe and GaSe were compared. The other properties, the metallic compounds and most of the other contacts weren't.", "properties": {"electron barrier": {"bar": "missed, with an error of 0.23 eV in a change of contact in spectra, against 0.20 for predicting no change, though it met the bar in devices and, over all the spectra, for a change of channel", "least_change_taken_as_resolved": "0.45 eV"}, "hole barrier": {"bar": "missed, with an error of 0.23 eV in a change of contact in spectra, against 0.20 for predicting no change, though it met the bar in devices and, over all the spectra, for a change of channel", "least_change_taken_as_resolved": "0.45 eV"}}, "failed": {"a barrier's change between two contacts, against spectra": "an error in a change of 0.23 eV, against a bar of 0.40 and 0.20 for predicting no change, though it beat that against devices"}}, "limits": "This is an ideal, clean and static contact to an undoped sheet, unlike a metal that is evaporated straight onto one. The free sheet's edges are moved rigidly, which leaves out the contact's screening of the gap and the mixing of their states. Barriers read from transistors can be far lower. Only pure Fe, Co and Ni have spin, and no charge density wave is looked for, though a contact's free top layer can relax into one. The sheet can shift one thin slab's work function by up to about 0.3 eV.", "caution": "Some of these results are doubtful; see the notes after them.", "definitions": "The electron barrier is the sheet's conduction edge less the Fermi level, and the hole barrier the Fermi level less its valence edge. The spacing is between the two facing planes of atoms. The work of separation parts the two without letting either relax.", "free_sheet": {"structure": "GaSe type", "lattice_A": [3.75, 3.75], "ionisation_energy_eV": 6.312, "electron_affinity_eV": 3.324}, "values": {"electron_barrier_eV": 0.975, "hole_barrier_eV": 2.013, "work_function_of_slab_underside_eV": 4.991, "vacuum_level_change_on_adding_sheet_eV": -0.677, "rigid_work_of_separation_J_per_m2": 1.311, "spacing_between_outer_planes_A": 2.124}, "cells": [{"contact_thickness": "10 planes", "contact_strains": [0.0431, 0.0042], "area_A2": 109.62, "weight": 0.5, "values": {"electron_barrier_eV": 0.976, "hole_barrier_eV": 2.011, "work_function_of_slab_underside_eV": 5.007, "vacuum_level_change_on_adding_sheet_eV": -0.689, "rigid_work_of_separation_J_per_m2": 1.294, "spacing_between_outer_planes_A": 2.128}, "largest_force_eV_per_A": 0.039, "structure_from_learned_potential": {"cell_A": [[11.251, 0.0, 0.0], [-5.625, 9.743, 0.0], [0.0, 0.0, 29.423]], "symbols": ["Ga", "Ga", "Se", "Se", "Ga", "Ga", "Se", "Se", "Ga", "Ga", "Se", "Se", "Ga", "Ga", "Se", "Se", "Ga", "Ga", "Se", "Se", "Ga", "Ga", "Se", "Se", "Ga", "Ga", "Se", "Se", "Ga", "Ga", "Se", "Se", "Ga", "Ga", "Se", "Se", "Ru", "Ru", "Ru", "Ru", "Ru", "Ru", "Ru", "Ru", "Ru", "Ru", "Ru", "Ru", "Ru", "Ru", "Ru", "Ru", "Ru", "Ru", "Ru", "Ru", "Ru", "Ru", "Ru", "Ru", "Ru", "Ru", "Ru", "Ru", "Ru", "Ru", "Ru", "Ru", "Ru", "Ru", "Ru", "Ru", "Ru", "Ru", "Ru", "Ru", "Ru", "Ru", "Ru", "Ru", "Ru", "Ru", "Ru", "Ru", "Ru", "Ru", "Ru", "Ru", "Ru", "Ru", "Ru", "Ru", "Ru", "Ru", "Ru", "Ru", "Ru", "Ru", "Ru", "Ru", "Ru", "Ru", "Ru", "Ru", "Ru", "Ru", "Ru", "Ru", "Ru", "Ru", "Ru", "Ru", "Ru", "Ru", "Ru", "Ru"], "positions_A": [[0.128, 1.216, 21.145], [0.15, 1.2, 18.633], [0.096, 3.336, 22.423], [0.134, 3.336, 17.373], [-1.722, 4.417, 21.139], [-1.71, 4.416, 18.628], [-1.771, 6.608, 22.265], [-1.705, 6.506, 17.251], [-3.618, 7.691, 21.006], [-3.641, 7.655, 18.436], [-3.627, 9.825, 22.279], [-3.663, 9.907, 17.256], [3.889, 1.172, 21.159], [3.824, 1.096, 18.682], [3.912, 3.352, 22.324], [3.854, 3.365, 17.702], [1.962, 4.408, 21.268], [1.917, 4.364, 18.832], [2.017, 6.626, 22.322], [2.023, 6.54, 17.702], [0.123, 7.697, 21.15], [0.039, 7.644, 18.674], [0.138, 9.849, 22.344], [0.165, 9.846, 17.459], [7.639, 1.191, 21.168], [7.668, 1.18, 18.686], [7.639, 3.364, 22.324], [7.618, 3.323, 17.378], [5.781, 4.466, 21.147], [5.827, 4.466, 18.67], [5.798, 6.626, 22.303], [5.67, 6.526, 17.194], [3.917, 7.694, 21.152], [3.964, 7.695, 18.674], [3.894, 9.853, 22.332], [3.875, 9.815, 17.377], [4.998, 1.255, 15.297], [3.589, 3.686, 15.295], [0.068, 0.027, 15.316], [2.171, 6.142, 15.295], [-1.328, 2.483, 15.28], [0.77, 8.575, 15.297], [-2.759, 4.922, 15.316], [-4.152, 7.348, 15.278], [7.273, 2.58, 15.0], [5.848, 5.005, 14.973], [2.378, 1.344, 14.987], [4.447, 7.433, 14.974], [0.959, 3.803, 15.003], [8.684, 0.135, 15.0], [-0.459, 6.261, 14.987], [-1.864, 8.668, 14.947], [6.603, 0.564, 13.361], [5.196, 3.0, 13.361], [-3.945, 9.09, 13.361], [3.79, 5.436, 13.361], [0.274, 1.782, 13.361], [2.384, 7.872, 13.361], [-1.132, 4.218, 13.361], [-2.538, 6.654, 13.361], [8.875, 1.876, 13.009], [7.469, 4.312, 13.009], [3.953, 0.658, 13.009], [6.062, 6.748, 13.009], [2.547, 3.094, 13.009], [4.656, 9.184, 13.009], [1.14, 5.53, 13.009], [-0.266, 7.966, 13.009], [2.658, 9.654, 11.31], [6.877, 2.346, 11.31], [-2.264, 8.436, 11.31], [5.471, 4.782, 11.31], [1.955, 1.129, 11.31], [4.064, 7.218, 11.31], [0.548, 3.564, 11.31], [-0.858, 6.0, 11.31], [-0.695, 1.223, 10.964], [-2.101, 3.658, 10.964], [5.634, 0.005, 10.964], [-3.508, 6.094, 10.964], [4.227, 2.441, 10.964], [-4.914, 8.53, 10.964], [2.821, 4.876, 10.964], [1.415, 7.312, 10.964], [4.339, 9.0, 9.253], [8.558, 1.693, 9.253], [-0.584, 7.783, 9.253], [7.151, 4.129, 9.253], [3.635, 0.475, 9.253], [5.745, 6.565, 9.253], [2.229, 2.911, 9.253], [0.823, 5.347, 9.253], [0.986, 0.569, 8.932], [-0.421, 3.005, 8.932], [1.689, 9.094, 8.932], [-1.827, 5.441, 8.932], [5.908, 1.787, 8.932], [-3.233, 7.877, 8.932], [4.502, 4.223, 8.932], [3.095, 6.659, 8.932], [6.019, 8.347, 7.292], [10.238, 1.039, 7.292], [1.097, 7.129, 7.292], [8.832, 3.475, 7.292], [-0.309, 9.565, 7.292], [7.426, 5.911, 7.292], [3.91, 2.257, 7.292], [2.503, 4.693, 7.292], [-2.959, 9.659, 7.0], [1.26, 2.351, 7.0], [3.369, 8.441, 7.0], [-0.146, 4.787, 7.0], [7.588, 1.133, 7.0], [-1.553, 7.223, 7.0], [6.182, 3.569, 7.0], [4.776, 6.005, 7.0]]}, "structure_after_dft": {"cell_A": [[11.251, 0.0, 0.0], [-5.625, 9.743, 0.0], [0.0, 0.0, 29.423]], "symbols": ["Ga", "Ga", "Se", "Se", "Ga", "Ga", "Se", "Se", "Ga", "Ga", "Se", "Se", "Ga", "Ga", "Se", "Se", "Ga", "Ga", "Se", "Se", "Ga", "Ga", "Se", "Se", "Ga", "Ga", "Se", "Se", "Ga", "Ga", "Se", "Se", "Ga", "Ga", "Se", "Se", "Ru", "Ru", "Ru", "Ru", "Ru", "Ru", "Ru", "Ru", "Ru", "Ru", "Ru", "Ru", "Ru", "Ru", "Ru", "Ru", "Ru", "Ru", "Ru", "Ru", "Ru", "Ru", "Ru", "Ru", "Ru", "Ru", "Ru", "Ru", "Ru", "Ru", "Ru", "Ru", "Ru", "Ru", "Ru", "Ru", "Ru", "Ru", "Ru", "Ru", "Ru", "Ru", "Ru", "Ru", "Ru", "Ru", "Ru", "Ru", "Ru", "Ru", "Ru", "Ru", "Ru", "Ru", "Ru", "Ru", "Ru", "Ru", "Ru", "Ru", "Ru", "Ru", "Ru", "Ru", "Ru", "Ru", "Ru", "Ru", "Ru", "Ru", "Ru", "Ru", "Ru", "Ru", "Ru", "Ru", "Ru", "Ru", "Ru", "Ru"], "positions_A": [[0.119, 1.204, 21.059], [0.213, 1.23, 18.579], [0.094, 3.323, 22.322], [0.237, 3.405, 17.385], [-1.728, 4.403, 21.052], [-1.663, 4.479, 18.57], [-1.771, 6.602, 22.157], [-1.638, 6.622, 17.229], [-3.625, 7.672, 20.919], [-3.656, 7.655, 18.389], [-3.624, 9.81, 22.162], [-3.543, 9.926, 17.249], [3.924, 1.187, 21.139], [3.898, 1.121, 18.701], [3.912, 3.338, 22.334], [3.893, 3.38, 17.69], [1.994, 4.418, 21.263], [2.003, 4.422, 18.857], [2.016, 6.619, 22.333], [2.049, 6.578, 17.687], [0.163, 7.706, 21.132], [0.087, 7.707, 18.694], [0.151, 9.848, 22.324], [0.236, 9.896, 17.449], [7.649, 1.188, 21.145], [7.725, 1.228, 18.694], [7.665, 3.366, 22.283], [7.65, 3.368, 17.341], [5.774, 4.443, 21.146], [5.857, 4.474, 18.7], [5.82, 6.627, 22.252], [5.629, 6.516, 17.192], [3.905, 7.68, 21.148], [3.974, 7.735, 18.702], [3.917, 9.856, 22.286], [3.918, 9.841, 17.343], [4.976, 1.252, 15.275], [3.572, 3.661, 15.274], [0.044, -0.0, 15.27], [2.144, 6.135, 15.274], [-1.368, 2.458, 15.251], [0.76, 8.556, 15.276], [-2.791, 4.91, 15.27], [-4.176, 7.331, 15.254], [7.25, 2.574, 14.976], [5.821, 5.0, 14.948], [2.338, 1.327, 14.97], [4.429, 7.414, 14.949], [0.925, 3.782, 14.979], [8.666, 0.12, 14.976], [-0.493, 6.233, 14.967], [-1.89, 8.651, 14.961], [6.603, 0.564, 13.363], [5.196, 3.0, 13.363], [-3.945, 9.09, 13.363], [3.79, 5.436, 13.363], [0.274, 1.782, 13.363], [2.384, 7.872, 13.363], [-1.132, 4.218, 13.363], [-2.538, 6.654, 13.363], [8.875, 1.876, 13.004], [7.469, 4.312, 13.004], [3.953, 0.658, 13.004], [6.062, 6.748, 13.004], [2.547, 3.094, 13.004], [4.656, 9.184, 13.004], [1.14, 5.53, 13.004], [-0.266, 7.966, 13.004], [2.658, 9.654, 11.319], [6.877, 2.346, 11.319], [-2.264, 8.436, 11.319], [5.471, 4.782, 11.319], [1.955, 1.129, 11.319], [4.064, 7.218, 11.319], [0.548, 3.564, 11.319], [-0.858, 6.0, 11.319], [-0.695, 1.223, 10.968], [-2.101, 3.658, 10.968], [5.634, 0.005, 10.968], [-3.508, 6.094, 10.968], [4.227, 2.441, 10.968], [-4.914, 8.53, 10.968], [2.821, 4.876, 10.968], [1.415, 7.312, 10.968], [4.339, 9.0, 9.272], [8.558, 1.693, 9.272], [-0.584, 7.783, 9.272], [7.151, 4.129, 9.272], [3.635, 0.475, 9.272], [5.745, 6.565, 9.272], [2.229, 2.911, 9.272], [0.823, 5.347, 9.272], [0.986, 0.569, 8.937], [-0.421, 3.005, 8.937], [1.689, 9.094, 8.937], [-1.827, 5.441, 8.937], [5.908, 1.787, 8.937], [-3.233, 7.877, 8.937], [4.502, 4.223, 8.937], [3.095, 6.659, 8.937], [6.019, 8.347, 7.329], [10.238, 1.039, 7.329], [1.097, 7.129, 7.329], [8.832, 3.475, 7.329], [-0.309, 9.565, 7.329], [7.426, 5.911, 7.329], [3.91, 2.257, 7.329], [2.503, 4.693, 7.329], [-2.959, 9.659, 7.041], [1.26, 2.351, 7.041], [3.369, 8.441, 7.041], [-0.146, 4.787, 7.041], [7.588, 1.133, 7.041], [-1.553, 7.223, 7.041], [6.182, 3.569, 7.041], [4.776, 6.005, 7.041]]}}, {"contact_thickness": "12 planes", "contact_strains": [0.0431, 0.0042], "area_A2": 109.62, "weight": 0.5, "values": {"electron_barrier_eV": 0.973, "hole_barrier_eV": 2.014, "work_function_of_slab_underside_eV": 4.976, "vacuum_level_change_on_adding_sheet_eV": -0.664, "rigid_work_of_separation_J_per_m2": 1.327, "spacing_between_outer_planes_A": 2.12}, "largest_force_eV_per_A": 0.035, "structure_from_learned_potential": {"cell_A": [[11.251, 0.0, 0.0], [-5.625, 9.743, 0.0], [0.0, 0.0, 31.445]], "symbols": ["Ga", "Ga", "Se", "Se", "Ga", "Ga", "Se", "Se", "Ga", "Ga", "Se", "Se", "Ga", "Ga", "Se", "Se", "Ga", "Ga", "Se", "Se", "Ga", "Ga", "Se", "Se", "Ga", "Ga", "Se", "Se", "Ga", "Ga", "Se", "Se", "Ga", "Ga", "Se", "Se", "Ru", "Ru", "Ru", "Ru", "Ru", "Ru", "Ru", "Ru", "Ru", "Ru", "Ru", "Ru", "Ru", "Ru", "Ru", "Ru", "Ru", "Ru", "Ru", "Ru", "Ru", "Ru", "Ru", "Ru", "Ru", "Ru", "Ru", "Ru", "Ru", "Ru", "Ru", "Ru", "Ru", "Ru", "Ru", "Ru", "Ru", "Ru", "Ru", "Ru", "Ru", "Ru", "Ru", "Ru", "Ru", "Ru", "Ru", "Ru", "Ru", "Ru", "Ru", "Ru", "Ru", "Ru", "Ru", "Ru", "Ru", "Ru", "Ru", "Ru", "Ru", "Ru", "Ru", "Ru", "Ru", "Ru", "Ru", "Ru", "Ru", "Ru", "Ru", "Ru", "Ru", "Ru", "Ru", "Ru", "Ru", "Ru", "Ru", "Ru", "Ru", "Ru", "Ru", "Ru", "Ru", "Ru", "Ru", "Ru", "Ru", "Ru", "Ru", "Ru", "Ru", "Ru", "Ru", "Ru"], "positions_A": [[7.191, 2.002, 23.181], [7.239, 2.011, 20.703], [7.209, 4.166, 24.332], [7.088, 4.073, 19.224], [5.329, 5.235, 23.178], [5.379, 5.245, 20.698], [5.306, 7.394, 24.356], [5.288, 7.365, 19.399], [3.425, 8.475, 23.193], [3.459, 8.479, 20.711], [3.426, 10.645, 24.356], [3.408, 10.621, 19.404], [10.941, 1.954, 23.171], [10.958, 1.955, 20.663], [10.894, 4.145, 24.297], [10.975, 4.046, 19.294], [9.048, 5.225, 23.032], [9.034, 5.198, 20.46], [9.036, 7.362, 24.299], [9.014, 7.45, 19.272], [7.165, 8.495, 23.163], [7.196, 8.482, 20.65], [7.136, 10.614, 24.445], [7.178, 10.626, 19.405], [14.626, 1.948, 23.294], [14.585, 1.913, 20.859], [14.681, 4.165, 24.35], [14.688, 4.089, 19.73], [12.786, 5.238, 23.183], [12.711, 5.199, 20.709], [12.8, 7.392, 24.372], [12.831, 7.398, 19.487], [10.927, 8.455, 23.182], [10.863, 8.389, 20.706], [10.945, 10.631, 24.355], [10.893, 10.657, 19.726], [4.996, 1.249, 17.32], [3.579, 3.706, 17.32], [0.079, 0.047, 17.306], [2.177, 6.138, 17.321], [-1.352, 2.486, 17.34], [0.78, 8.562, 17.323], [-2.747, 4.913, 17.304], [-4.152, 7.334, 17.34], [7.255, 2.569, 16.999], [5.853, 4.996, 16.999], [2.366, 1.366, 17.029], [4.464, 7.442, 17.024], [0.946, 3.823, 17.014], [8.679, 0.144, 17.025], [-0.459, 6.232, 16.973], [-1.841, 8.65, 17.011], [6.603, 0.564, 15.388], [5.196, 3.0, 15.388], [-3.945, 9.09, 15.388], [3.79, 5.436, 15.388], [0.274, 1.782, 15.388], [2.384, 7.872, 15.388], [-1.132, 4.218, 15.388], [-2.538, 6.654, 15.388], [8.875, 1.876, 15.038], [7.469, 4.312, 15.038], [3.953, 0.658, 15.038], [6.062, 6.748, 15.038], [2.547, 3.094, 15.038], [4.656, 9.184, 15.038], [1.14, 5.53, 15.038], [-0.266, 7.966, 15.038], [2.658, 9.654, 13.328], [6.877, 2.346, 13.328], [-2.264, 8.436, 13.328], [5.471, 4.782, 13.328], [1.955, 1.129, 13.328], [4.064, 7.218, 13.328], [0.548, 3.564, 13.328], [-0.858, 6.0, 13.328], [-0.695, 1.223, 12.978], [-2.101, 3.658, 12.978], [5.634, 0.005, 12.978], [-3.508, 6.094, 12.978], [4.227, 2.441, 12.978], [-4.914, 8.53, 12.978], [2.821, 4.876, 12.978], [1.415, 7.312, 12.978], [4.339, 9.0, 11.324], [8.558, 1.693, 11.324], [-0.584, 7.783, 11.324], [7.151, 4.129, 11.324], [3.635, 0.475, 11.324], [5.745, 6.565, 11.324], [2.229, 2.911, 11.324], [0.823, 5.347, 11.324], [0.986, 0.569, 10.969], [-0.421, 3.005, 10.969], [1.689, 9.094, 10.969], [-1.827, 5.441, 10.969], [5.908, 1.787, 10.969], [-3.233, 7.877, 10.969], [4.502, 4.223, 10.969], [3.095, 6.659, 10.969], [6.019, 8.347, 9.249], [10.238, 1.039, 9.249], [1.097, 7.129, 9.249], [8.832, 3.475, 9.249], [-0.309, 9.565, 9.249], [7.426, 5.911, 9.249], [3.91, 2.257, 9.249], [2.503, 4.693, 9.249], [-2.959, 9.659, 8.932], [1.26, 2.351, 8.932], [3.369, 8.441, 8.932], [-0.146, 4.787, 8.932], [7.588, 1.133, 8.932], [-1.553, 7.223, 8.932], [6.182, 3.569, 8.932], [4.776, 6.005, 8.932], [-3.551, 7.693, 7.293], [0.668, 0.386, 7.293], [2.778, 6.475, 7.293], [-0.738, 2.822, 7.293], [1.371, 8.911, 7.293], [-2.145, 5.257, 7.293], [5.59, 1.604, 7.293], [4.184, 4.04, 7.293], [-1.279, 9.005, 7.0], [2.94, 1.698, 7.0], [5.05, 7.787, 7.0], [1.534, 4.134, 7.0], [9.269, 0.48, 7.0], [0.128, 6.569, 7.0], [7.863, 2.916, 7.0], [6.456, 5.352, 7.0]]}, "structure_after_dft": {"cell_A": [[11.251, 0.0, 0.0], [-5.625, 9.743, 0.0], [0.0, 0.0, 31.445]], "symbols": ["Ga", "Ga", "Se", "Se", "Ga", "Ga", "Se", "Se", "Ga", "Ga", "Se", "Se", "Ga", "Ga", "Se", "Se", "Ga", "Ga", "Se", "Se", "Ga", "Ga", "Se", "Se", "Ga", "Ga", "Se", "Se", "Ga", "Ga", "Se", "Se", "Ga", "Ga", "Se", "Se", "Ru", "Ru", "Ru", "Ru", "Ru", "Ru", "Ru", "Ru", "Ru", "Ru", "Ru", "Ru", "Ru", "Ru", "Ru", "Ru", "Ru", "Ru", "Ru", "Ru", "Ru", "Ru", "Ru", "Ru", "Ru", "Ru", "Ru", "Ru", "Ru", "Ru", "Ru", "Ru", "Ru", "Ru", "Ru", "Ru", "Ru", "Ru", "Ru", "Ru", "Ru", "Ru", "Ru", "Ru", "Ru", "Ru", "Ru", "Ru", "Ru", "Ru", "Ru", "Ru", "Ru", "Ru", "Ru", "Ru", "Ru", "Ru", "Ru", "Ru", "Ru", "Ru", "Ru", "Ru", "Ru", "Ru", "Ru", "Ru", "Ru", "Ru", "Ru", "Ru", "Ru", "Ru", "Ru", "Ru", "Ru", "Ru", "Ru", "Ru", "Ru", "Ru", "Ru", "Ru", "Ru", "Ru", "Ru", "Ru", "Ru", "Ru", "Ru", "Ru", "Ru", "Ru", "Ru", "Ru"], "positions_A": [[7.194, 1.99, 23.166], [7.279, 2.016, 20.72], [7.242, 4.174, 24.27], [7.047, 4.061, 19.21], [5.326, 5.226, 23.165], [5.392, 5.284, 20.719], [5.338, 7.4, 24.305], [5.34, 7.39, 19.358], [3.444, 8.477, 23.166], [3.522, 8.524, 20.713], [3.458, 10.655, 24.306], [3.453, 10.664, 19.358], [10.944, 1.948, 23.081], [11.014, 2.014, 20.602], [10.9, 4.15, 24.178], [11.039, 4.156, 19.268], [9.047, 5.216, 22.935], [9.018, 5.195, 20.406], [9.05, 7.354, 24.176], [9.129, 7.46, 19.256], [7.166, 8.493, 23.078], [7.263, 8.512, 20.597], [7.142, 10.611, 24.346], [7.282, 10.689, 19.406], [14.665, 1.964, 23.282], [14.672, 1.968, 20.876], [14.689, 4.166, 24.352], [14.717, 4.126, 19.708], [12.834, 5.253, 23.153], [12.761, 5.264, 20.715], [12.821, 7.396, 24.344], [12.911, 7.447, 19.462], [10.972, 8.478, 23.15], [10.94, 8.406, 20.71], [10.958, 10.626, 24.352], [10.938, 10.672, 19.707], [4.982, 1.23, 17.297], [3.555, 3.699, 17.297], [0.04, 0.023, 17.278], [2.17, 6.118, 17.302], [-1.383, 2.472, 17.299], [0.758, 8.564, 17.303], [-2.767, 4.899, 17.285], [-4.176, 7.31, 17.299], [7.23, 2.566, 16.974], [5.837, 4.979, 16.973], [2.333, 1.347, 16.999], [4.447, 7.428, 16.995], [0.914, 3.798, 16.993], [8.656, 0.137, 16.995], [-0.482, 6.219, 16.981], [-1.879, 8.637, 16.991], [6.603, 0.564, 15.378], [5.196, 3.0, 15.378], [-3.945, 9.09, 15.378], [3.79, 5.436, 15.378], [0.274, 1.782, 15.378], [2.384, 7.872, 15.378], [-1.132, 4.218, 15.378], [-2.538, 6.654, 15.378], [8.875, 1.876, 15.035], [7.469, 4.312, 15.035], [3.953, 0.658, 15.035], [6.062, 6.748, 15.035], [2.547, 3.094, 15.035], [4.656, 9.184, 15.035], [1.14, 5.53, 15.035], [-0.266, 7.966, 15.035], [2.658, 9.654, 13.334], [6.877, 2.346, 13.334], [-2.264, 8.436, 13.334], [5.471, 4.782, 13.334], [1.955, 1.129, 13.334], [4.064, 7.218, 13.334], [0.548, 3.564, 13.334], [-0.858, 6.0, 13.334], [-0.695, 1.223, 12.984], [-2.101, 3.658, 12.984], [5.634, 0.005, 12.984], [-3.508, 6.094, 12.984], [4.227, 2.441, 12.984], [-4.914, 8.53, 12.984], [2.821, 4.876, 12.984], [1.415, 7.312, 12.984], [4.339, 9.0, 11.331], [8.558, 1.693, 11.331], [-0.584, 7.783, 11.331], [7.151, 4.129, 11.331], [3.635, 0.475, 11.331], [5.745, 6.565, 11.331], [2.229, 2.911, 11.331], [0.823, 5.347, 11.331], [0.986, 0.569, 10.985], [-0.421, 3.005, 10.985], [1.689, 9.094, 10.985], [-1.827, 5.441, 10.985], [5.908, 1.787, 10.985], [-3.233, 7.877, 10.985], [4.502, 4.223, 10.985], [3.095, 6.659, 10.985], [6.019, 8.347, 9.276], [10.238, 1.039, 9.276], [1.097, 7.129, 9.276], [8.832, 3.475, 9.276], [-0.309, 9.565, 9.276], [7.426, 5.911, 9.276], [3.91, 2.257, 9.276], [2.503, 4.693, 9.276], [-2.959, 9.659, 8.945], [1.26, 2.351, 8.945], [3.369, 8.441, 8.945], [-0.146, 4.787, 8.945], [7.588, 1.133, 8.945], [-1.553, 7.223, 8.945], [6.182, 3.569, 8.945], [4.776, 6.005, 8.945], [-3.551, 7.693, 7.334], [0.668, 0.386, 7.334], [2.778, 6.475, 7.334], [-0.738, 2.822, 7.334], [1.371, 8.911, 7.334], [-2.145, 5.257, 7.334], [5.59, 1.604, 7.334], [4.184, 4.04, 7.334], [-1.279, 9.005, 7.046], [2.94, 1.698, 7.046], [5.05, 7.787, 7.046], [1.534, 4.134, 7.046], [9.269, 0.48, 7.046], [0.128, 6.569, 7.046], [7.863, 2.916, 7.046], [6.456, 5.352, 7.046]]}}], "notes_on_the_results": {"notes": ["the sheet is chemically bound, by over 1 J/m², so mixed states may lie in its gap, and the barriers only say where the free sheet's edges would lie"]}, "run_times": ["starting structure from the learned potential PET-MAD, 2 runs (116 to 132 atoms): 94 to 127 s each on 16 vCPUs (AMD EPYC).", "r²SCAN+rVV10 relaxation in our DFT code, 2 runs (116 to 132 atoms): 591 to 776 s each on 60 vCPUs (AMD EPYC).", "r²SCAN+rVV10 single point in our DFT code, 2 runs (116 to 132 atoms): 341 to 369 s each on 60 vCPUs (AMD EPYC).", "r²SCAN+rVV10 single points on the whole and its two parts in our DFT code, 2 runs (116 to 132 atoms): 144 to 327 s each on 60 vCPUs (AMD EPYC)."]}